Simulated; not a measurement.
{"formula": "Sc6RuIn5", "space_group": "Cmmm", "property": "plasma frequency and Fermi velocity", "method": {"name": "r²SCAN", "program": "The DFT code and BoltzTraP2 26.3.1", "known_error": "In our tests on 28 metals, its plasma frequencies missed the measured ones by 13% in the median and were mostly too high, most of all in the magnets Fe and FeSn, at 1.7 and 2.6 times the measured."}, "notes": ["BoltzTraP2 interpolated the bands from 972 irreducible k-points. The sums over the Fermi surface are at 300 K, without spin–orbit coupling. The plasma frequency is Drude's, unscreened. All electrons are taken to have one mean free path λ, which isn't calculated. Correlations that make electrons heavier are left out."], "structure": {"cell": {"a": 4.952, "b": 14.773, "c": 6.936}, "sites": [["Sc", "4k", 0, 0, 0.2399], ["Sc", "8n", 0, 0.3434, 0.2385], ["Ru", "2b", 0.5, 0, 0], ["In", "2c", 0.5, 0, 0.5], ["In", "4i", 0, 0.1674, 0], ["In", "4j", 0, 0.1734, 0.5]], "relaxed_in": "r²SCAN", "starting_structure": "a calculated one from the Alexandria database"}, "values": {"plasma_frequency_eV": 1.99, "rms_fermi_velocity_1e5_m_per_s": 2.73, "resistivity_times_mean_free_path_1e-16_ohm_m2": 37.6, "lowest_plasma_frequency_eV": 1.82, "highest_plasma_frequency_eV": 2.14, "resistivity_times_mean_free_path_along_best_axis_1e-16_ohm_m2": 33.5, "resistivity_times_mean_free_path_along_worst_axis_1e-16_ohm_m2": 43.4}, "ground_state": {"method": "r²SCAN", "program": "dft", "energy_above_hull_meV_per_atom": 50, "magnetic_order": "none"}, "notes_on_the_results": {"notes": ["The plasma frequency is 2.14 eV along a, 1.98 along c and 1.82 along b, with a root mean square of 1.99. On their own k-mesh, these sums have 0.43 states per eV and atom at the Fermi level.", "The resistivity times λ is 33.5 × 10⁻¹⁶ Ω m² along a, 37.3 along c and 43.4 along b, with a harmonic mean of 37.6."]}, "run_times": {"this_property": ["r²SCAN single point with band energies, 7 runs (12 atoms, 200 k-points): from 9 s (bands at 70 k-points) to 37 s (bands at 972 k-points) on 16 vCPUs (AMD EPYC), summing to 2.4 min.", "BoltzTraP2, band interpolation and Boltzmann transport, 4 runs (12 atoms, 6 bands): from 3 s (70 irreducible k-points) to 6 s (972 irreducible k-points) on 4 vCPUs (AMD EPYC), summing to 15 s.", "Together these used 39 vCPU-minutes."]}}